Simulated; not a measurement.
{"formula": "CaYGa", "space_group": "Pnma", "property": "orbital make-up of the electronic states", "method": {"name": "r²SCAN, with Löwdin's projections of the states", "program": "our DFT code", "known_error": "In our tests on 61 crystals, our DFT code and VASP agreed within 0.05 eV on a centre and 1 point on a share nine times in ten, but another choice of orbitals often changes a share by 10 to 60% of itself, and typically moves a centre by 0.1 eV, or by 0.3 for an early metal's d and 0.7 for a metal's p."}, "notes": ["Our DFT code projects the states on free atoms' orbitals, made orthogonal by Löwdin's method, and our own script averages over energy, so counts and shares are approximate.", "A shell's centre is the mean energy of the middle 80% of its filled states, over all its element's atoms, and its marks are the means around their 10% and 90% points. Its count includes its share of the bonds, so a formally empty shell has one too.", "Energies are from the Fermi level, and states are counted down to −17 eV. A shell may have gaps between its marks, so its centre is a mean and needn't be a level. Weight in a distant band can pull a mark far out, and the centre too.", "Densities of states are of both spins, and are converged to about 5%, except beside narrow peaks and in dips. Those at the Fermi level are averaged over about 0.1 eV, so beside a steep edge they take in its tail.", "The rest of the states lies in shells that aren't named, such as most elements' outer s, or in no orbital, as between the atoms. Most metals' empty p shells aren't projected on, so their neighbours' counts and shares take in part of that weight.", "The empty d shell of Ca is projected on for the shares, and not for the counts.", "The d shells of Ca and Y are wide enough to take in part of the neighbours' states, so their weight in the filled states and at the Fermi level can be too high."], "caution": "The crystal's structure or ground state is in some doubt; see the notes after the results.", "structure": {"cell": {"a": 7.204, "b": 5.074, "c": 8.86}, "sites": [["Ca", "4c", 0.0121, 0.25, 0.2017], ["Y", "4c", 0.1816, 0.25, 0.5825], ["Ga", "4c", 0.2634, 0.25, 0.9105]], "relaxed_in": "r²SCAN", "starting_structure": "a calculated one from the Alexandria database"}, "values": {"filled_shells": {"Y 4d": {"electrons_per_atom": 2.1, "centre_eV": -1.66, "lower_mark_eV": -5.0, "upper_mark_eV": -0.6}, "Ga 4s": {"electrons_per_atom": 1.3, "centre_eV": -6.16, "lower_mark_eV": -6.8, "upper_mark_eV": -4.9}, "Ga 4p": {"electrons_per_atom": 3.1, "centre_eV": -1.52, "lower_mark_eV": -2.8, "upper_mark_eV": -0.7}}, "states_at_the_fermi_level_per_eV_per_atom": 0.081, "mean_states_per_eV_per_atom_in_ranges_from_the_fermi_level": {"−1.5 to 0 eV": 0.76, "−0.3 to 0 eV": 0.075, "0 to 0.3 eV": 0.17, "0 to 1.5 eV": 0.88}, "shares_at_the_fermi_level_percent": {"Y 4d": 45, "Ca 3d": 25, "Ga 4p": 19, "Ga 4s": 1, "the rest": 11}, "states_at_the_fermi_level_per_eV_per_atom_of_its_element": {"Ca 3d": 0.06, "Y 4d": 0.11, "Ga 4s": 0.001, "Ga 4p": 0.046}}, "ground_state": {"method": "r²SCAN", "program": "our DFT code", "energy_above_hull_meV_per_atom": 21, "magnetic_order": "none"}, "notes_on_the_results": {"notes": ["Within 1.5 eV of the Fermi level the density of states, per eV and atom and averaged over about 0.1 eV, is highest (1.47) at +0.85 eV. Within 1.5 eV of the Fermi level it is lowest (0.059) at −0.05 eV.", "The remaining notes are on the crystal's structure and ground state.", "Learned potentials relaxed some other structures of this formula and put them higher, and DFT didn't calculate them, so one may still be lower.", "The ground state's bands, in r²SCAN, touch or overlap only slightly, and that functional can close a real gap."]}, "run_times": {"this_property": ["Our DFT code, r²SCAN single point with density of states, 2 runs (12 atoms, 140 k-points, 936-point k-mesh for the density of states): 30 to 37 s each on 16 vCPUs (AMD EPYC).", "Of these, the runs added for the analysis of the shells (methods run: r²SCAN) used 9.9 vCPU-minutes.", "Of these, the runs added for the analysis of the Fermi level (methods run: r²SCAN) used 8.0 vCPU-minutes.", "A calculation may also rest on runs that weren't added for it."]}}